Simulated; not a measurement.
{"material": "amorphous SiO₂/largely crystalline HfO₂ with an oxide layer of 50% Ga and 50% V", "family": "dipole layers between amorphous silica and largely crystalline hafnia", "design": {"dopant": "V", "codopant": "Ga", "share": 50}, "added_cations_1e14_per_cm2": {"Ga": 3.63, "V": 3.63}, "method": "Learned potentials made this structure. NEP89 quenched the two films, and PET-MAD relaxed them, and then, with every mass set to 25 u, melted the middle of the stack at 5000 K, held it at 3200 K for 4.5 ps, cooled it to 1400 K in 9 ps and then to 100 K, and relaxed it. r²SCAN at 500 eV (PAW, Γ point, dipole correction) then relaxed it for up to 12 steps, towards 0.12 eV/Å. Atoms tagged 0 stayed where the potentials put them, and those tagged 2 moved as one body. The undoped stacks' and crystalline oxides' values were calculated beforehand in the DFT code, with the same PAW files. A threshold shift is the vacuum step of a blank, which is the same stack with a layer of HfO₂, less this stack's.", "check_against_measurements": "This method missed its check: for six elements, differences between mean shifts were 0.32 V off, where 0.25 was allowed and predicting no change gives 0.44. That supports a large change's direction, and not its size. The other quantities are unchecked. No measured shift was compared for Ga. No measured shift was compared for V.", "limits": "There is no silicon channel, gate metal or fixed charge, and the layer was put at the interface by hand. The potentials have no explicit long-range electrostatics. PET-MAD's energies favour large dipoles more than r²SCAN's do, so it probably exaggerates differences between layers. The slab's free faces can set its gap. The melt's height is fixed by an assumed volume for each oxide, which the added thickness mostly repeats.", "note": "This is one small glass. Its step scatters from glass to glass by 0.6 to 1.2 V, depending on the layer, so only the mean of many is a prediction. A state's shares are as the DFT code divides it among the atoms, and another division would give other shares.", "zero_of_the_shifts": "The blank only adds HfO₂ to HfO₂, which should shift nothing, yet its vacuum step lies 0.26 ± 0.05 V from that of the stack with no layer, for an unknown cause. So the zero of these shifts is unsure by about that much, and those from the blank were mostly more negative than the measured ones. This layer's mean shift is negative from the blank and positive from the stack with no layer, so the calculation doesn't show which way it moves a threshold.", "threshold_shift_of_all_cells_V": {"mean": -0.063, "standard_error": 0.073, "cells": 124, "mean_from_the_stack_with_no_layer": 0.216}, "r2SCAN": {"vacuum_step_hafnia_less_silica_eV": -0.939, "slab_gap_eV": 1.672, "highest_filled_state_shares": {"Si": 0.01, "O": 0.92, "Hf": 0.07, "V": 0.0, "Ga": 0.0}, "lowest_empty_state_shares": {"Si": 0.0, "O": 0.25, "Hf": 0.03, "V": 0.72, "Ga": 0.0}, "threshold_shift_V": -0.927, "largest_force_left_eV_per_angstrom": 0.07, "dopants": {"Ga": {"effective_coordination_number": 3.77, "oxygen_bond_angstrom": 1.838, "share_of_its_oxygens_on_Si": 0.62, "share_of_its_oxygens_on_Hf": 0.23}, "V": {"effective_coordination_number": 3.88, "oxygen_bond_angstrom": 1.732, "share_of_its_oxygens_on_Si": 0.25, "share_of_its_oxygens_on_Hf": 0.56}}, "Si_O_Si_bridges": 37, "oxygens_on_one_Si": 22, "O_O_bonds": 0}, "structure_from_the_learned_potentials": {"cell_angstrom": [10.5, 10.5, 29.0], "elements": "Si O O O O Si O Si O O O O O O O O Si O O O O Si Si O Si Si Si Si O O O O O O O O O Si O O O Si Si O O O Si O Si Si Si Si O O Si O O O O O O O Si Si O O Si Si O Si O O O O O O O Hf O O O O O O Hf Hf Hf Hf Hf Hf Hf O O Hf Hf Hf Hf Hf Hf Hf Hf Hf Hf O O O O O Hf O O O Hf O O Hf O O O O O O O O O O O O O Hf O O Hf O O O O O Hf O O O O O O O O O O O V O V Ga O V Ga Ga O O O O O V O Ga O O", "tags": "000001100110010111111111100010001000000110111110011101001001010011111110221112121112121112222121111112212212211121221112221222122211222211122112111111111111111111111111", "positions_angstrom": [[9.438, 1.567, 7.194], [3.667, 6.087, 7.354], [10.252, 8.343, 5.574], [7.912, 2.169, 7.347], [0.241, 3.894, 8.475], [9.764, 6.494, 14.148], [8.259, 9.704, 15.136], [0.986, 3.529, 7.102], [6.335, 0.138, 7.108], [4.137, 6.815, 13.16], [6.295, 6.26, 11.657], [3.45, 8.221, 8.877], [4.907, 9.695, 5.217], [0.876, 1.695, 11.05], [9.073, 8.654, 8.073], [10.04, 3.212, 12.706], [9.779, 4.537, 11.822], [5.477, 0.764, 11.206], [9.266, 5.71, 12.815], [6.049, 6.382, 16.265], [4.676, 9.59, 13.085], [6.336, 7.312, 10.449], [7.869, 8.002, 19.089], [0.526, 5.057, 10.865], [10.044, 4.903, 9.518], [6.342, 1.71, 7.464], [2.511, 9.424, 8.287], [1.383, 8.343, 5.777], [10.138, 8.075, 13.499], [2.467, 2.821, 7.224], [5.47, 8.047, 7.157], [5.261, 2.635, 6.648], [7.979, 1.514, 10.602], [9.355, 0.16, 6.413], [1.267, 4.969, 6.428], [10.402, 2.577, 6.338], [9.43, 6.233, 8.814], [3.481, 10.419, 5.628], [10.253, 1.352, 8.588], [1.766, 10.3, 9.414], [5.531, 6.584, 9.245], [2.72, 5.62, 6.107], [5.954, 3.314, 13.116], [8.837, 4.287, 10.488], [5.95, 2.056, 9.014], [5.519, 8.653, 10.843], [0.514, 1.91, 12.64], [7.583, 8.795, 5.828], [6.082, 9.27, 6.293], [6.421, 1.937, 10.553], [5.798, 9.851, 11.892], [9.252, 7.708, 9.367], [2.229, 6.995, 5.343], [10.023, 10.07, 10.734], [9.071, 9.065, 6.484], [2.196, 9.582, 5.058], [3.197, 8.533, 15.139], [1.453, 8.596, 7.383], [3.56, 4.339, 5.44], [7.852, 7.79, 10.174], [3.37, 10.364, 7.269], [0.075, 7.714, 10.298], [4.518, 7.212, 8.166], [3.714, 2.834, 6.127], [7.167, 6.539, 19.429], [5.95, 4.85, 13.731], [0.442, 1.035, 16.351], [5.757, 6.361, 13.165], [2.092, 8.734, 12.517], [0.46, 0.654, 9.872], [6.227, 3.245, 11.514], [3.457, 1.497, 5.198], [0.204, 9.92, 21.915], [3.708, 2.146, 22.123], [0.433, 5.658, 14.849], [9.234, 0.692, 20.161], [5.184, 8.659, 20.36], [7.207, 0.674, 23.504], [7.241, 2.37, 19.161], [7.203, 9.92, 21.917], [1.76, 2.017, 16.336], [4.878, 2.996, 16.181], [3.781, 0.681, 17.755], [5.455, 7.081, 23.935], [5.546, 2.248, 18.076], [3.706, 0.672, 23.503], [7.863, 5.661, 16.976], [7.306, 4.485, 19.778], [3.272, 2.557, 14.896], [1.955, 8.511, 22.4], [8.956, 3.264, 22.419], [8.954, 4.638, 23.889], [1.956, 1.824, 23.939], [4.683, 5.007, 16.757], [5.456, 8.511, 22.399], [0.187, 4.722, 19.656], [0.28, 10.068, 19.766], [7.301, 0.527, 20.087], [7.088, 8.28, 15.671], [3.54, 4.78, 19.841], [3.835, 9.886, 19.763], [7.204, 5.93, 23.514], [3.705, 5.931, 23.514], [5.389, 3.919, 20.309], [8.954, 7.08, 23.935], [5.454, 9.885, 23.866], [3.203, 8.769, 17.978], [1.953, 4.638, 23.888], [5.456, 3.263, 22.42], [8.594, 6.717, 15.243], [6.399, 4.341, 17.832], [2.02, 0.732, 19.851], [0.205, 5.93, 23.513], [8.237, 3.976, 15.856], [3.703, 4.671, 21.934], [0.206, 0.674, 23.503], [3.744, 3.315, 18.407], [9.069, 3.684, 20.398], [1.693, 6.692, 17.134], [0.204, 4.672, 21.933], [5.455, 4.639, 23.888], [7.206, 4.673, 21.933], [4.071, 5.936, 18.367], [0.206, 2.149, 22.124], [8.958, 9.883, 23.868], [1.954, 7.08, 23.933], [9.08, 8.349, 20.166], [3.705, 7.394, 22.118], [0.204, 7.394, 22.116], [8.956, 8.51, 22.4], [1.703, 6.127, 19.68], [0.329, 0.896, 17.968], [1.957, 3.263, 22.42], [8.956, 1.823, 23.941], [7.205, 7.394, 22.117], [7.207, 2.148, 22.125], [5.247, 0.936, 19.712], [1.858, 3.473, 20.193], [2.045, 2.156, 18.447], [5.458, 1.823, 23.942], [1.956, 9.886, 23.868], [9.646, 1.72, 15.621], [9.132, 5.208, 18.438], [3.7, 9.919, 21.915], [4.503, 2.722, 13.389], [7.19, 9.481, 18.89], [2.016, 8.696, 20.268], [7.033, 1.638, 16.613], [9.988, 0.601, 13.064], [1.743, 2.057, 13.613], [3.898, 9.89, 16.442], [0.467, 8.589, 18.29], [7.993, 2.368, 15.478], [1.322, 5.073, 16.331], [5.498, 9.422, 16.398], [1.846, 7.666, 18.503], [9.892, 9.741, 14.462], [8.615, 0.323, 11.748], [6.441, 7.582, 13.929], [0.961, 3.99, 17.861], [2.947, 4.532, 15.642], [7.154, 2.46, 13.897], [8.143, 7.702, 17.456], [3.478, 8.41, 13.489], [7.314, 9.815, 12.438], [0.438, 8.554, 11.788], [3.761, 0.542, 15.25], [0.731, 10.148, 15.584]]}, "structure_after_r2SCAN": {"cell_angstrom": [10.5, 10.5, 29.0], "elements": "Si O O O O Si O Si O O O O O O O O Si O O O O Si Si O Si Si Si Si O O O O O O O O O Si O O O Si Si O O O Si O Si Si Si Si O O Si O O O O O O O Si Si O O Si Si O Si O O O O O O O Hf O O O O O O Hf Hf Hf Hf Hf Hf Hf O O Hf Hf Hf Hf Hf Hf Hf Hf Hf Hf O O O O O Hf O O O Hf O O Hf O O O O O O O O O O O O O Hf O O Hf O O O O O Hf O O O O O O O O O O O V O V Ga O V Ga Ga O O O O O V O Ga O O", "tags": "000001100110010111111111100010001000000110111110011101001001010011111110221112121112121112222121111112212212211121221112221222122211222211122112111111111111111111111111", "positions_angstrom": [[9.438, 1.567, 7.194], [3.667, 6.087, 7.354], [10.252, 8.343, 5.574], [7.912, 2.169, 7.347], [0.241, 3.894, 8.475], [9.555, 6.61, 14.102], [8.102, 9.854, 15.091], [0.986, 3.529, 7.102], [6.335, 0.138, 7.108], [3.985, 6.929, 13.076], [6.242, 6.397, 11.679], [3.45, 8.221, 8.877], [4.907, 9.695, 5.217], [0.803, 1.731, 11.04], [9.073, 8.654, 8.073], [9.891, 3.269, 12.676], [9.655, 4.602, 11.807], [5.412, 0.872, 11.197], [9.108, 5.795, 12.762], [5.83, 6.586, 16.218], [4.552, 9.694, 12.984], [6.311, 7.389, 10.432], [7.633, 8.226, 19.014], [0.45, 5.074, 10.886], [10.018, 4.897, 9.511], [6.342, 1.71, 7.464], [2.511, 9.424, 8.287], [1.383, 8.343, 5.777], [9.977, 8.177, 13.477], [2.467, 2.821, 7.224], [5.47, 8.047, 7.157], [5.261, 2.635, 6.648], [7.916, 1.635, 10.629], [9.355, 0.16, 6.413], [1.267, 4.969, 6.428], [10.402, 2.577, 6.338], [9.43, 6.233, 8.814], [3.481, 10.419, 5.628], [10.253, 1.352, 8.588], [1.749, 10.302, 9.417], [5.531, 6.601, 9.249], [2.72, 5.62, 6.107], [5.79, 3.459, 13.068], [8.766, 4.322, 10.443], [5.927, 2.086, 8.995], [5.499, 8.757, 10.75], [0.389, 1.987, 12.612], [7.583, 8.795, 5.828], [6.082, 9.27, 6.293], [6.356, 2.042, 10.549], [5.72, 9.936, 11.837], [9.239, 7.706, 9.363], [2.229, 6.995, 5.343], [9.95, 10.111, 10.72], [9.071, 9.065, 6.484], [2.196, 9.582, 5.058], [3.086, 8.679, 15.078], [1.453, 8.596, 7.383], [3.56, 4.339, 5.44], [7.838, 7.817, 10.159], [3.37, 10.364, 7.269], [0.049, 7.75, 10.303], [4.518, 7.212, 8.166], [3.714, 2.834, 6.127], [6.939, 6.756, 19.341], [5.796, 4.987, 13.705], [0.255, 1.231, 16.301], [5.608, 6.501, 13.146], [1.957, 8.85, 12.493], [0.442, 0.659, 9.876], [6.101, 3.367, 11.471], [3.457, 1.497, 5.198], [-0.04, 10.174, 21.856], [3.464, 2.4, 22.065], [0.221, 5.782, 14.807], [8.99, 0.916, 20.1], [4.948, 8.908, 20.294], [6.963, 0.928, 23.445], [7.012, 2.594, 19.118], [6.959, 10.173, 21.858], [1.56, 2.23, 16.291], [4.667, 3.192, 16.14], [3.585, 0.896, 17.704], [5.211, 7.334, 23.876], [5.322, 2.481, 18.035], [3.462, 0.926, 23.444], [7.643, 5.86, 16.928], [7.074, 4.703, 19.727], [3.1, 2.759, 14.853], [1.711, 8.765, 22.341], [8.712, 3.518, 22.361], [8.71, 4.892, 23.83], [1.712, 2.078, 23.88], [4.461, 5.224, 16.72], [5.212, 8.764, 22.341], [-0.044, 4.956, 19.605], [0.041, 10.31, 19.705], [7.06, 0.742, 20.024], [6.874, 8.491, 15.641], [3.306, 5.022, 19.783], [3.599, 10.124, 19.703], [6.96, 6.184, 23.455], [3.461, 6.185, 23.455], [5.148, 4.15, 20.245], [8.71, 7.333, 23.876], [5.21, 10.139, 23.808], [2.937, 9.016, 17.89], [1.709, 4.892, 23.83], [5.212, 3.516, 22.362], [8.38, 6.865, 15.18], [6.167, 4.551, 17.779], [1.785, 0.969, 19.806], [-0.039, 6.184, 23.454], [8.026, 4.147, 15.823], [3.459, 4.924, 21.876], [-0.038, 0.928, 23.444], [3.519, 3.561, 18.342], [8.835, 3.926, 20.342], [1.436, 6.899, 17.084], [-0.04, 4.926, 21.874], [5.211, 4.892, 23.829], [6.962, 4.926, 21.875], [3.829, 6.177, 18.307], [-0.038, 2.402, 22.065], [8.714, 10.137, 23.809], [1.71, 7.334, 23.874], [8.831, 8.58, 20.102], [3.461, 7.648, 22.059], [-0.04, 7.647, 22.057], [8.712, 8.763, 22.341], [1.458, 6.366, 19.624], [0.12, 1.104, 17.917], [1.713, 3.516, 22.361], [8.712, 2.076, 23.883], [6.961, 7.647, 22.058], [6.963, 2.402, 22.066], [5.006, 1.18, 19.677], [1.633, 3.715, 20.136], [1.831, 2.386, 18.398], [5.214, 2.077, 23.883], [1.712, 10.139, 23.809], [9.452, 1.89, 15.566], [8.923, 5.433, 18.375], [3.456, 10.173, 21.856], [4.324, 2.9, 13.336], [6.952, 9.702, 18.811], [1.783, 8.926, 20.194], [6.826, 1.831, 16.579], [9.886, 0.675, 13.037], [1.603, 2.186, 13.583], [3.691, 10.101, 16.397], [0.207, 8.803, 18.235], [7.798, 2.54, 15.445], [1.123, 5.258, 16.293], [5.292, 9.627, 16.356], [1.594, 7.898, 18.439], [9.748, 9.847, 14.457], [8.531, 0.394, 11.721], [6.226, 7.75, 13.921], [0.744, 4.196, 17.815], [2.748, 4.744, 15.58], [6.968, 2.598, 13.866], [7.934, 7.912, 17.388], [3.356, 8.53, 13.435], [7.231, 9.878, 12.396], [0.302, 8.636, 11.79], [3.546, 0.726, 15.186], [0.572, 10.332, 15.566]]}, "run_times": ["melt and quench of 2 cells with the learned potential PET-MAD, 64 runs (168 atoms): 2,579 to 6,578 s each on 4 vCPUs (AMD EPYC, Intel Xeon).", "r²SCAN relaxation, 128 runs (168 atoms): 126 to 1,663 s each on 16 vCPUs (AMD EPYC, Intel Xeon).", "HSE06 single point, 4 runs (168 atoms): 616 to 1,709 s each on 16 vCPUs (AMD EPYC, Intel Xeon)."]}